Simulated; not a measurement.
{"formula": "Sc5AsSe4", "space_group": "Immm", "property": "surface energy and work function", "of": {"face": "(0 0 1)", "terminations": ["half a plane of ScSe, with ScSe at 1.93 Å beneath it as cut", "half a plane of ScSe, with Se at 1.92 Å beneath it as cut"]}, "method": {"name": "r²SCAN on a slab", "program": "dft", "known_error": "In our r²SCAN tests, work functions were 0.2 eV too low on average and up to 0.7 (37 faces of 16 crystals), and five elements' mean surface energies within 21% of measurement; compounds' are untested."}, "notes": ["The surface stress is rough: in our test on one face of a metal, it went from 0.8 to 1.9 N/m with the mesh and the thickness.", "The cut leaves half of one plane on each side, and a face that ends in a whole plane can have very different values.", "The cut breaks 19.0 Sc–Se (2.73 to 2.78 Å) bonds per nm², for the two new faces together.", "The slab's two sides differ, so its energy and stress are their means, and any pair of numbers is in the order of the terminations.", "The slab is bare and stoichiometric. A learned potential (PET-OMat) chose its cut and starting positions, from which r²SCAN relaxed it, with its middle held. A reconstruction may have been missed, and no other thickness was tried."], "structure": {"cell": {"a": 3.865, "b": 5.454, "c": 19.349}, "sites": [["Sc", "2a", 0, 0, 0], ["Sc", "4i", 0, 0, 0.2013], ["Sc", "4i", 0, 0, 0.4045], ["As", "2d", 0.5, 0, 0.5], ["Se", "4j", 0.5, 0, 0.1011], ["Se", "4j", 0.5, 0, 0.3011]], "relaxed_in": "r²SCAN", "starting_structure": "a calculated one from the Alexandria database", "slab": {"atoms": 40, "thickness_A": 19.3, "surface_cell": {"a": 5.45, "b": 7.73, "gamma": 90.0}}}, "values": {"mean_surface_energy_J_per_m2": 0.78, "work_function_eV": [2.82, 2.76], "mean_tensile_surface_stress_averaged_over_directions_N_per_m": 0.9, "outer_atoms_move_out_from_slab_middle_A": [{"Se": 0.12, "Sc": -0.39}, {"Se": 0.09, "Sc": -0.43}]}, "ground_state": {"method": "r²SCAN", "program": "dft", "energy_above_hull_meV_per_atom": 20, "magnetic_order": "none"}, "notes_on_the_results": {"notes": ["Another cut of this face gives 0.89 J/m², as the mean of its two sides.", "Another cut of this face gives 0.95 J/m²."]}, "run_times": {"this_property": ["The learned potential PET-OMat, first guess at the structure, which DFT may not use (10 atoms): 12 s on 4 vCPUs (AMD EPYC).", "The learned potential PET-OMat, screening and relaxations of candidate slabs, 3 runs (at most 112 atoms): from 40 s (1 face) to 2.6 min (14 faces) on 16 vCPUs, summing to 4.1 min.", "r²SCAN relaxation in a fixed cell (40 atoms, 21 k-points, cell with vacuum, 5 steps): 40 s on 16 vCPUs (AMD EPYC).", "r²SCAN single point (40 atoms, 40 k-points, cell with vacuum): 4 s on one H100 GPU.", "r²SCAN single point (10 atoms, 960 k-points): 24 s on 16 vCPUs (AMD EPYC).", "r²SCAN relaxation in a fixed cell, 5 runs (cell with vacuum): from 24 s (20 atoms, 70 k-points, 4 steps) to 2.1 min (60 atoms, 20 k-points, 5 steps) on 16 vCPUs (AMD EPYC), summing to 5.4 min.", "r²SCAN single point, 9 runs: from 26 s (20 atoms, 140 k-points, cell with vacuum) to 2.4 min (60 atoms, 42 k-points, cell with vacuum) on 16 vCPUs (AMD EPYC), summing to 9.4 min.", "Together these used 5.3 vCPU-hours and 4 s of an H100.", "These runs were for 6 cuts of its faces together."]}}